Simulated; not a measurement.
{"formula": "LaTiOsO6", "space_group": "P312", "property": "refractive index and optical absorption", "method": {"name": "r²SCAN by independent particles, moved to HSE06's gap, without excitons, local fields, phonons or spin–orbit coupling", "program": "dft", "known_error": "We have no test on magnets, and in our tests on 54 other crystals with direct gaps over 1.2 eV, it missed the refractive index measured below the gap by 3% on average."}, "notes": ["In a magnet one shift for all transitions is crude, and those within an ion's own shell, which colour many such crystals, are missing. If p, d or f levels of Os form a band edge, spin–orbit coupling mixes them, which can brighten a weak or forbidden transition, though not one that parity forbids. r²SCAN misplaces the f levels of La, so the transitions from or to them are unreliable.", "Spin–orbit coupling, which is left out, may change the gap and this spectrum.", "The onsets share the error of HSE06's gap. In our one test on a magnet of a 4d or 5d metal HSE06's gap was about 2 eV wider than the measured one, and in 44 magnetic insulators of 3d metals it missed by 0.7 eV on average.", "The remaining notes are on the crystal's structure and ground state.", "With spin–orbit coupling a gap in r²SCAN is usually too narrow, so it needn't be nearer the real one than the gap without.", "The magnetic orders were compared without spin–orbit coupling, which is strong on Os, and can change which is lowest.", "r²SCAN can choose the wrong magnetic order, or give one to a crystal that really has none."], "caution": "The crystal's structure or ground state is in some doubt; see the notes after the results.", "values": {"refractive_index_at_long_wavelengths": 2.22, "electronic_permittivity": 4.93, "refractive_index_at_589_nm": 2.32, "refractive_index_at_589_nm_by_polarisation": {"across c": 2.35, "along c": 2.26}, "birefringence_at_long_wavelengths": 0.097, "birefringence_at_589_nm": 0.099, "abbe_number": 12, "onset_of_direct_absorption_at_1_per_μm_eV": 2.85, "onset_above_band_gap_eV": 0.08, "onset_of_direct_absorption_at_10_per_μm_eV": 3.2, "direct_absorption_at_589_nm_per_μm": 0, "efficiency_of_an_ideal_solar_cell_0.5_μm_thick_by_direct_absorption_percent": 5.4}, "structure": {"cell": {"a": 5.171, "c": 5.201}, "sites": [["La", "1a", 0, 0, 0], ["Ti", "1d", "1/3", "2/3", 0.5], ["Os", "1f", "2/3", "1/3", 0.5], ["O", "6l", 0.3708, 0.0005, 0.2918]], "relaxed_in": "r²SCAN", "starting_structure": "a calculated one, made by putting other elements into a structure from the Materials Project or the Crystallography Open Database and relaxing it with the learned potential PET-OMat"}, "ground_state": {"method": "r²SCAN", "program": "dft", "energy_above_hull_meV_per_atom": 14, "magnetic_order": "antiferromagnetic"}, "notes_on_the_results": {"notes": ["Every transition is moved up by 1.25 eV, which makes the least direct gap 2.85 eV, as in HSE06. The band gap in HSE06 is 2.77 eV, and without phonons nothing is absorbed between the two.", "The transition across r²SCAN's least direct gap is weak: its Kane energy 2|p|²/m is 0.02 eV, as a mean over polarisations (0.02 across c and 0.01 along c). No transition at that point up to 3.0 eV higher has a mean Kane energy of 1 eV.", "Up to 10 eV, the mean ε₂, smoothed by 0.1 eV, has 5 peaks, of which the lowest in energy and the most prominent are 1.1 at 3.1 eV, 2.9 at 4.0 eV, 5.2 at 6.2 eV and 5.9 at 8.1 eV.", "Sunlight (AM1.5G) offers 3.3 mA/cm² above the band gap of 2.77 eV, of which a film 500 nm thick on a mirror, with no reflection at its front, absorbs 2.4 by direct transitions. With only the radiative loss of a perfect absorber with that gap, a film's efficiency would be 5.4%.", "The remaining notes are on the crystal's structure and ground state.", "The crystal lies 14 meV per atom above another structure of this formula, one from our own calculations in space group P-1.", "Without a U, the gap in r²SCAN of a compound with moments on an open d shell can be several times too narrow."]}, "run_times": {"this_property": ["HSE06 single point with band energies (18 atoms, 32 k-points, bands at 2 k-points, spin-polarised): 78 s on 16 vCPUs (Intel Xeon).", "r²SCAN single point with independent-particle optics (18 atoms, 196 k-points, 172 bands, k·p interpolation between the k-points, spin-polarised): 1.9 min on 16 vCPUs (Intel Xeon).", "r²SCAN single point with independent-particle optics (18 atoms, 196 k-points, 1 k-point for the optics, 70 empty bands, spin-polarised): 24 s on 16 vCPUs (Intel Xeon).", "Together these used 58 vCPU-minutes."]}}